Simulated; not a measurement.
{"formula": "Bi2Ti2O7", "space_group": "C2/m", "property": "point defect", "of": {"defect": "Cl on O's site", "site": ["O", "8j", 0.2254, 0.3279, 0.7408]}, "method": {"name": "r²SCAN supercell at one k-point, searched from several starting structures in PBEsol, relaxed in VASP, given its energies by single points in our DFT code, corrected for its size, and set against HSE06's band edges", "program": "VASP 6.6.1 for the supercells' structures, with our DFT code for their energies, our DFT code for the band edges and the permittivity, and pydefect 0.10.1 for the correction", "known_error": "Twenty donors' levels were 0.15 eV from measured ones on average, but the seven deeper than 0.1 eV were 0.4 off and the worst 1.4; formation energies were 0.5 eV off for Schottky and Frenkel pairs, nearly all in halides, and a like calculation of neutral oxygen vacancies was 0.8 eV off. All those tests but the oxygen vacancies' had VASP's energies for the supercells, and not our DFT code's. The cells weren't relaxed again in our DFT code, which would usually change the energies only slightly. A capture's relaxation and emission peak are more sensitive to that."}, "notes": ["Only the nearest neighbours are listed, so longer bonds may be left out. In such a compound of Bi and Ti, HSE06's gap may be too wide as well as too narrow, and the levels' depths err with it. The edges' error also passes into the formation energies of charged states, and of those with a shallow or localised carrier.", "The remaining notes are on the crystal's structure and ground state.", "With spin–orbit coupling a gap in r²SCAN is usually too narrow, so it needn't be nearer the real one than the gap without."], "caution": "Some of these results are doubtful; see the notes after them.", "structure": {"cell": {"a": 7.598, "b": 8.203, "c": 5.18, "beta": 96.2}, "sites": [["Bi", "4g", 0, 0.2845, 0], ["Ti", "4i", 0.2391, 0, 0.4594], ["O", "2c", 0, 0, 0.5], ["O", "4i", 0.3922, 0, 0.7719], ["O", "8j", 0.2254, 0.3279, 0.7408]], "relaxed_in": "r²SCAN", "starting_structure": "a calculated one from the Alexandria database"}, "values": {"host_band_gap_eV": 3.86, "stable_charges": [1, 0], "further_charges_may_be_stable": true, "transition_levels": [{"charges": "+1/0", "above_valence_band_eV": 3.01, "below_conduction_band_eV": 0.84, "kind": "electron localised at the defect"}], "formation_energy_with_fermi_level_at_valence_band_top_eV": {"+1": -1.01, "0": 2.0}, "formation_energy_with_fermi_level_in_mid_gap_eV": 0.92, "growth_for_these_energies": {"favours_the_defect": "most", "chemical_potentials_from_elements_at_0_K_eV": {"Cl": -2.0, "O": -2.25}, "in_equilibrium_with": ["the phases into which the crystal would decompose, in its place", "elemental Bi", "solid Bi₄Ti₃O₁₂ from the Materials Project", "solid Bi₂Ti₄O₁₁ from the Materials Project", "solid BiOCl from the Materials Project"]}, "unpaired_electrons": {"+1": 0, "0": 1}, "capture_of_a_carrier": {"charge_before": 0, "captures": "hole", "zero_phonon_line_eV": 3.01, "relaxation_energy_eV": 0.8, "mean_phonon_energy_meV": 81, "huang_rhys_factor": 9.9, "classical_barrier_to_nonradiative_capture_eV": 1.52, "emission_peak_if_radiative_eV": 2.21, "emission_width_at_300_K_eV": 0.63}}, "ground_state": {"method": "r²SCAN", "program": "our DFT code", "energy_above_hull_meV_per_atom": 47, "magnetic_order": "none"}, "notes_on_the_results": {"notes": ["Charges from +1 to −3 were calculated, in a supercell of 66 atoms whose images lie 9.7 Å apart. There, at one mean-value k-point, away from Γ, VASP relaxed 19 defect structures with PBEsol, and then, with r²SCAN, the best at each charge that the defect held. A relaxation stops, often at its first step in the second functional, once it is predicted to gain under 4 meV more in the first or 8 meV in the second, and that gain is counted. One that runs out of steps may have up to 50 meV left. The size correction (after Kumagai and Oba) uses a static permittivity of 14 to 42 by axis. Of three sites it is on the one that is lowest at a charge of +1, by 0.47 and 1.47 eV in PBEsol. Its other charges were started only there, and on another site its levels may differ.", "Aligned by the mean electrostatic potential, HSE06's valence-band top lies 0.40 eV below r²SCAN's, and its conduction-band bottom 0.36 eV above r²SCAN's, whose gap is 3.10 eV with the supercell's settings. These values leave out spin–orbit coupling, which narrows the ground state's gap by 0.32 eV. Unless it is said below, a deep level stays put while those edges move, so its depth changes by that edge's shift.", "The formation energies and levels are from single points in our DFT code with r²SCAN, at the same k-point, on the structures that VASP relaxed: the perfect cell's and the defect's at charges of +1, 0, −1, −2 and −3, and also as the trapped electron distorts it. The elements' energies are our DFT code's too, as the chemical potentials are. The structures, the spins, the orbitals that decide which states count and the relaxation that follows a capture are VASP's. So are r²SCAN's own gap and band edges above, and the energy by which the perfect crystal traps a carrier, which therefore compares only roughly with the energies here.", "At the level (+1/0) the electron is localised on a single Ti (one with 1 Cl and 4 O neighbours). Its energy is taken from the orbital that it fills, in the distorted cell with that orbital empty, since r²SCAN would spread it out, and moves with the conduction-band bottom from r²SCAN to HSE06.", "At a charge of +1, it has 2 Ti at 2.52 to 3.02 Å, 2 Bi at 2.78 to 2.86 Å and 5 O at 2.88 to 3.05 Å, where O had 2 Ti at 1.79 to 3.07 Å, 2 Bi at 2.31 to 2.53 Å and 5 O at 2.86 to 3.05 Å, and lies 0.4 Å off the site, and one Ti atom has moved 0.9 Å away from the defect's site. At a charge of −3, it has 1 Ti at 2.50 Å, 5 O at 2.84 to 3.04 Å and 1 Bi at 2.85 Å, where O had 1 Ti at 1.79 Å, 1 Bi at 2.53 Å and 4 O at 2.82 to 2.97 Å, and lies 0.8 Å off the site, and 2 O atoms have moved 0.9 to 1.0 Å off their sites. At a charge of 0 the defect has the localised electron. 82% of its orbital is on one Ti. The Ti's 4 bonds to O, of 1.78 to 1.93 Å, lengthen by between 0.04 and 0.14 Å, and its bond to Cl, of 2.52 Å, shortens by 0.05 Å.", "At a charge of −1 it or the atoms near it can rearrange, but the best such structure that was found misses being stable by 0.08 eV where it comes nearest: it has 1 Ti at 2.57 Å, 2 Bi at 2.85 Å and 5 O at 2.88 to 3.09 Å, where O had 1 Ti at 1.79 Å, 2 Bi at 2.31 to 2.53 Å and 5 O at 2.82 to 3.05 Å, and lies 0.6 Å off the site, and one Ti atom has moved 0.9 Å away from the defect's site.", "These energies put the crystal 47 meV per atom above its competing phases of other formulas, so it is taken as level with them, which narrows the chemical potentials' range or fixes them.", "At a charge of 0 the defect can capture a hole from the valence-band top, which frees 3.01 eV. The atoms then move, by 2.4 amu^½ Å in mass-weighted distance, and give 0.80 eV to phonons, so the emission peaks at 2.21 eV. Of that relaxation, 0.28 eV is the correction for the cell's size, mostly for the ions' polarisation beyond it. The motion and its forces are only those within the cell. By the forces that set off that motion, the phonons' mean energy is 81 meV, and so the Huang–Rhys factor is 9.9. That makes the band 0.60 eV wide at half its height in the cold, and 0.63 eV at 300 K. The two states' parabolas cross 1.5 eV up, which is the classical barrier to capture without light. Any error in HSE06's gap passes into these energies. Stiff modes rule the phonons' mean energy, so the Huang–Rhys factor is a lower bound. In our tests in GaN, this method's emission peaks were 0.15 to 0.9 eV too low.", "At a charge of −3 at least one starting structure didn't settle, or rearranged the whole cell, and is left out.", "These further numbers aren't settled. A state at a charge of −2 isn't counted, since this method can't put a further, loosely held electron on the same footing as the trapped first one. If it is counted, then by r²SCAN's own states, at +1, 0, −1, −2 and −3, without the trapped one, the metastable (−2/−3) lies 0.55 eV below the conduction-band bottom. A carrier in a wide orbital is counted from its band edge there, and moves with it from r²SCAN to HSE06. The energy of so spread an electron depends on the cell. At its one k-point, the perfect crystal's lowest empty level lies 0.20 eV above the conduction-band bottom.", "A charge more negative than −1 would be unusual for this defect, and isn't counted. Its last electrons may be trapped on the host's atoms beside it. By this method an electron also traps itself in the perfect crystal, by 0.31 eV, so no more than the rest of its depth binds it to the defect. Whether a charge more negative than 0 is stable isn't known, since that turns on an energy that this method can't give.", "These numbers aren't settled, and are only for information. With the Fermi level at the valence-band top, the formation energy came out at 5.69 eV at a charge of −1 and 12.84 eV at −3. Counted from the valence-band top, the runs put the level (0/−3) at 3.61 eV.", "Cl₂ and O₂ are taken as no richer than at 1000 K and 1 bar, and all else is at 0 K. With the Fermi level less than 1.01 eV above the valence-band top its energy is below zero, so it would form until it had pushed the Fermi level back.", "The remaining notes are on the crystal's structure and ground state.", "Another structure of this formula, one from the Materials Project in space group Pna2_1, lies 29 meV per atom below the crystal.", "Without spin–orbit coupling, a wide gap in r²SCAN of an oxide of Bi is typically within about 10% of the measured edge of absorption."]}, "run_times": {"this_property": ["Our DFT code, r²SCAN single point, 8 runs: from 7 s (11 atoms, 54 k-points) to 45 s (66 atoms, 1 k-point, spin-polarised, charged cell) on 4 vCPUs, summing to 3.5 min.", "Our DFT code, HSE06 single point with band energies (11 atoms, 36 k-points, bands at 4 k-points): 45 s on 16 vCPUs (AMD EPYC).", "Our DFT code, r²SCAN single point with band energies, 2 runs (11 atoms, 128 k-points): 8 s (bands at 4 k-points) and 9 s (bands at 16 k-points) on 4 vCPUs.", "Our DFT code, r²SCAN DFPT Γ-point phonons, permittivity and Born charges with their ground state (11 atoms, 54 k-points, further k-points of its own for the field's response): 20 s on 16 vCPUs (AMD EPYC).", "pydefect, finite-size charge corrections, 28 runs: 2 to 5 s each on 4 vCPUs (AMD EPYC), summing to 77 s.", "Its runs, timed or not, include those on the perfect crystal, and any on an element, but not those behind its hull of competing phases."]}}